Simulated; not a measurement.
{"formula": "LiTaO3", "space_group": "R3c", "property": "a dopant's or impurity's charge states, levels and formation energy", "of": {"defect": "Au on Ta's site"}, "series": ["Guests on Ta's site in LiTaO3 (R3c)", "Au on Ta's site in different crystals"], "results": {"r²SCAN": {"method": {"name": "r²SCAN supercell at one k-point, searched from several starting structures in PBEsol, corrected for its size, and set against HSE06's band edges, with the energies of the states that are stable or nearly so from a larger supercell of 190 atoms", "program": "VASP 6.6.1 for the supercells and the alignment of the band edges, and our DFT code for the host's permittivities, gap in HSE06 and competing phases, with our own scripts for the search, the relaxations and the size correction", "known_error": "As it's run here, against 33 measured levels of 4d and 5d metals on a site (21 in Si or Ge), this method was 0.18 eV off on average, or 14% of the gap (35% at worst), and mostly too high, where guessing mid-gap is 26% off. Any that it didn't find in the gap (5) count as at its edge. That passed our mark. The tests of the method as it's run here weren't blind: the calculation, and our rules for which values count, were refined after results on those cases had been seen, though nothing was fitted to them. Formation energies were checked only for 8 interstitial 3d metals in Si, and were 0.43 eV (16%) from measured ones on average, and mostly too low.", "formation_energies": "They are VASP's, all lowered by 0.02 eV, which is our DFT code's difference from it on single points at a charge of 0, each with its own elements. That is because VASP's PAW files here are lighter."}, "values": {"host_band_gap_in_HSE06_eV": 5.44, "stable_charges": [3, 2, 1, 0, -1, -2, -3, -4], "further_charges_may_be_stable": true, "transition_levels": [{"charges": "+3/+2", "above_valence_band_eV": 0.76, "below_conduction_band_eV": 4.68}, {"charges": "+2/+1", "above_valence_band_eV": 0.91, "below_conduction_band_eV": 4.52}, {"charges": "+1/0", "above_valence_band_eV": 0.97, "below_conduction_band_eV": 4.47}, {"charges": "0/-1", "above_valence_band_eV": 2.73, "below_conduction_band_eV": 2.71}, {"charges": "-1/-2", "above_valence_band_eV": 2.87, "below_conduction_band_eV": 2.57}, {"charges": "-2/-3", "above_valence_band_eV": 3.54, "below_conduction_band_eV": 1.9}, {"charges": "-3/-4", "above_valence_band_eV": 3.61, "below_conduction_band_eV": 1.83}], "formation_energy_with_fermi_level_at_valence_band_top_eV": {"+3": 1.15, "+2": 1.91, "+1": 2.82, "0": 3.79, "-1": 6.52, "-2": 9.39, "-3": 12.93, "-4": 16.54}, "formation_energy_with_fermi_level_in_mid_gap_eV": 3.79, "growth_for_these_energies": {"favours_the_defect": "most", "chemical_potentials_from_elements_at_0_K_eV": {"Au": 0.0, "Ta": -8.51}, "in_equilibrium_with": ["elemental Au", "O₂ gas at 1000 K and 1 bar", "solid Li₃TaO₄ from the Materials Project"]}, "unpaired_electrons": {"+3": 3, "+2": 2, "+1": 1, "0": 0, "-1": 1, "-2": null, "-3": 1, "-4": 0}, "capture_of_a_carrier": {"charge_before": -1, "captures": "hole", "zero_phonon_line_eV": 2.73, "relaxation_energy_eV": 1.07, "mean_phonon_energy_meV": 70, "huang_rhys_factor": 15.3, "classical_barrier_to_nonradiative_capture_eV": 0.64, "emission_peak_if_radiative_eV": 1.66, "emission_width_at_300_K_eV": 0.69}}, "bader_charges": {"method": "Bader's partition of r²SCAN's density in our DFT code, on VASP's structures and spins, in units of e. They are usually much smaller than formal charges.", "by_the_cell's_charge": {"+4": {"guest": 1.77, "atom_that_it_replaces": 3.05, "nearest_neighbours": [{"element": "O", "count": 6, "mean_charge": -0.74, "in_the_perfect_crystal": -1.32}]}, "+3": {"guest": 1.85, "atom_that_it_replaces": 3.05, "nearest_neighbours": [{"element": "O", "count": 6, "mean_charge": -0.87, "in_the_perfect_crystal": -1.32}]}, "+2": {"guest": 1.87, "atom_that_it_replaces": 3.05, "nearest_neighbours": [{"element": "O", "count": 6, "mean_charge": -0.98, "in_the_perfect_crystal": -1.32}]}, "+1": {"guest": 1.84, "atom_that_it_replaces": 3.05, "nearest_neighbours": [{"element": "O", "count": 6, "mean_charge": -1.06, "in_the_perfect_crystal": -1.32}]}, "0": {"guest": 1.79, "atom_that_it_replaces": 3.05, "nearest_neighbours": [{"element": "O", "count": 6, "mean_charge": -1.12, "in_the_perfect_crystal": -1.32}]}, "−1": {"guest": 1.56, "atom_that_it_replaces": 3.05, "nearest_neighbours": [{"element": "O", "count": 6, "mean_charge": -1.17, "in_the_perfect_crystal": -1.32}]}, "−2": {"guest": 1.31, "atom_that_it_replaces": 3.05, "nearest_neighbours": [{"element": "O", "count": 6, "mean_charge": -1.2, "in_the_perfect_crystal": -1.32}]}, "−3": {"guest": 1.02, "atom_that_it_replaces": 3.05, "nearest_neighbours": [{"element": "O", "count": 6, "mean_charge": -1.23, "in_the_perfect_crystal": -1.32}]}, "−4": {"guest": 0.46, "atom_that_it_replaces": 3.05, "nearest_neighbours": [{"element": "O", "count": 3, "mean_charge": -1.24, "in_the_perfect_crystal": -1.32}]}}}, "second_code": {"method": "Our DFT code repeated the stable states in r²SCAN as single points on VASP's structures and spins, with its own PAW files and its own energies of the elements. It then searched each for a lower electronic state, with the spin free and the atoms held. The structures, the band edges, any change in a larger supercell and any hydrogen-like estimate are taken from the first calculation, so those aren't checked.", "levels_above_valence_band": {"(+3/+2)": {"VASP_eV": 0.76, "dft_eV": 0.77, "difference_as_percent_of_the_gap": 0.1}, "(+2/+1)": {"VASP_eV": 0.91, "dft_eV": 0.93, "difference_as_percent_of_the_gap": 0.2}, "(+1/0)": {"VASP_eV": 0.97, "dft_eV": 0.98, "difference_as_percent_of_the_gap": 0.2}, "(0/−1)": {"VASP_eV": 2.73, "dft_eV": 2.76, "difference_as_percent_of_the_gap": 0.5}, "(−1/−2)": {"VASP_eV": 2.87, "dft_eV": 2.86, "difference_as_percent_of_the_gap": -0.2}, "(−2/−3)": {"VASP_eV": 3.54, "dft_eV": 3.58, "difference_as_percent_of_the_gap": 0.7}, "(−3/−4)": {"VASP_eV": 3.61, "dft_eV": 3.57, "difference_as_percent_of_the_gap": -0.7}}, "formation_energy_from_the_elements_in_mid_gap": {"VASP_eV": 12.32, "dft_eV": 12.3, "difference_as_percent": -0.2}, "search_by_charge": {"+4": "It found no state more than 0.05 eV lower.", "+3": "It found no state more than 0.05 eV lower.", "+2": "It found no state more than 0.05 eV lower.", "+1": "It found no state more than 0.05 eV lower.", "0": "It found no state more than 0.05 eV lower.", "−1": "It found no state more than 0.05 eV lower.", "−2": "It found no state more than 0.05 eV lower.", "−3": "It found no state more than 0.05 eV lower.", "−4": "It found no state more than 0.05 eV lower."}}, "g0w0": {"method": "Our DFT code ran G₀W₀ from r²SCAN, without spin–orbit coupling, on the host's own cell, with a k-mesh of 3×3×3, and on the defect's closed shells, with the supercell's 80 sites and one k-point. A closed shell's quasiparticle gives the level with the atoms held, and our own code corrects that for the cell's size, taking its charge as a point. VASP's energy of the relaxation that follows is added where an electron leaves, and subtracted where one arrives. A level that takes several electrons at once is the mean of its steps. These levels weren't converged in the cell's size or checked against measurements, and a d or f level can depend strongly on the functional from which G₀W₀ starts.", "host's_gap_eV": 5.8, "levels": {"(+1/0)": {"r²SCAN's_level_as_percent_of_HSE06's_gap": 18, "G₀W₀'s_level_above_its_valence_band_eV": 0.74, "as_percent_of_its_gap": 13, "steps": [{"from_charge": 0, "to_charge": 1, "G₀W₀'s_level_with_the_atoms_held_eV": 0.28, "r²SCAN's_relaxation_energy_eV": 0.46, "change_in_a_larger_supercell_eV": 0.01}]}, "(0/−1)": {"r²SCAN's_level_as_percent_of_HSE06's_gap": 50, "no_value_in_G₀W₀": "A run gave no result."}, "(−1/−2)": {"r²SCAN's_level_as_percent_of_HSE06's_gap": 53, "G₀W₀'s_level_above_its_valence_band_eV": 2.74, "as_percent_of_its_gap": 47, "steps": [{"from_charge": -2, "to_charge": -1, "G₀W₀'s_level_with_the_atoms_held_eV": 1.72, "r²SCAN's_relaxation_energy_eV": 1.04, "change_in_a_larger_supercell_eV": -0.03}]}, "(−2/−3)": {"r²SCAN's_level_as_percent_of_HSE06's_gap": 65, "G₀W₀'s_level_above_its_valence_band_eV": 3.58, "as_percent_of_its_gap": 62, "steps": [{"from_charge": -2, "to_charge": -3, "G₀W₀'s_level_with_the_atoms_held_eV": 4.63, "r²SCAN's_relaxation_energy_eV": 0.99, "change_in_a_larger_supercell_eV": -0.06}]}, "(−3/−4)": {"r²SCAN's_level_as_percent_of_HSE06's_gap": 66, "G₀W₀'s_level_above_its_valence_band_eV": 3.55, "as_percent_of_its_gap": 61, "steps": [{"from_charge": -4, "to_charge": -3, "G₀W₀'s_level_with_the_atoms_held_eV": 2.21, "r²SCAN's_relaxation_energy_eV": 1.44, "change_in_a_larger_supercell_eV": -0.11}]}}}}, "HSE06": {"method": {"name": "HSE06 supercell at one k-point, with the atoms relaxed from where r²SCAN left them after a search in PBEsol, and corrected for its size, with r²SCAN's changes of energy in a larger supercell of 190 atoms", "program": "Our DFT code, after the semilocal runs in VASP 6.6.1, with our own scripts for the search, the relaxations and the size correction", "known_error": "As it's run here, against 33 measured levels of 4d and 5d metals on a site (21 in Si or Ge), this method was 0.12 eV off on average, or 10% of the gap (32% at worst), and mostly too high, where guessing mid-gap is 26% off. Any that it didn't find in the gap (6) count as at its edge. That passed our mark. The tests of the method as it's run here weren't blind: the calculation, and our rules for which values count, were refined after results on those cases had been seen, though nothing was fitted to them."}, "values": {"host_band_gap_eV": 5.43, "stable_charges": [3, 2, 1, 0, -1, -2, -3, -4], "further_charges_may_be_stable": true, "transition_levels": [{"charges": "+3/+2", "above_valence_band_eV": 0.65, "below_conduction_band_eV": 4.78}, {"charges": "+2/+1", "above_valence_band_eV": 0.87, "below_conduction_band_eV": 4.56}, {"charges": "+1/0", "above_valence_band_eV": 0.91, "below_conduction_band_eV": 4.52}, {"charges": "0/-1", "above_valence_band_eV": 2.65, "below_conduction_band_eV": 2.78}, {"charges": "-1/-2", "above_valence_band_eV": 2.66, "below_conduction_band_eV": 2.76}, {"charges": "-2/-3", "above_valence_band_eV": 3.5, "below_conduction_band_eV": 1.92}, {"charges": "-3/-4", "above_valence_band_eV": 3.55, "below_conduction_band_eV": 1.88}], "capture_of_a_carrier": {"charge_before": -1, "captures": "electron", "zero_phonon_line_eV": 2.76, "relaxation_energy_eV": 1.24, "mean_phonon_energy_meV": 79, "huang_rhys_factor": 15.8, "classical_barrier_to_nonradiative_capture_eV": 0.47, "emission_peak_if_radiative_eV": 1.52, "emission_width_at_300_K_eV": 0.77}}}, "DD-RSH-CAM": {"method": {"name": "DD-RSH-CAM supercell at one k-point, with the atoms relaxed from where r²SCAN left them after a search in PBEsol, and corrected for its size, with r²SCAN's changes of energy in a larger supercell of 190 atoms", "program": "Our DFT code, after the semilocal runs in VASP 6.6.1, with our own scripts for the search, the relaxations and the size correction", "known_error": "As it's run here, against 31 measured levels of 4d and 5d metals on a site (21 in Si or Ge), this method was 0.17 eV off on average, or 13% of the gap (32% at worst), and mostly too high, where guessing mid-gap is 25% off. Any that it didn't find in the gap (6) count as at its edge. That passed our mark. It gave no value for 2 more. The tests of the method as it's run here weren't blind: the calculation, and our rules for which values count, were refined after results on those cases had been seen, though nothing was fitted to them."}, "values": {"host_band_gap_eV": 6.54, "stable_charges": [3, 2, 1, 0, -1, -2, -3, -4], "further_charges_may_be_stable": true, "transition_levels": [{"charges": "+3/+2", "above_valence_band_eV": 1.7, "below_conduction_band_eV": 4.84}, {"charges": "+2/+1", "above_valence_band_eV": 1.89, "below_conduction_band_eV": 4.65}, {"charges": "+1/0", "above_valence_band_eV": 1.94, "below_conduction_band_eV": 4.6}, {"charges": "0/-1", "above_valence_band_eV": 3.19, "below_conduction_band_eV": 3.35}, {"charges": "-1/-2", "above_valence_band_eV": 3.2, "below_conduction_band_eV": 3.34}, {"charges": "-2/-3", "above_valence_band_eV": 3.98, "below_conduction_band_eV": 2.56}, {"charges": "-3/-4", "above_valence_band_eV": 4.22, "below_conduction_band_eV": 2.33}], "capture_of_a_carrier": {"charge_before": -1, "captures": "electron", "zero_phonon_line_eV": 3.34, "relaxation_energy_eV": 1.35, "mean_phonon_energy_meV": 81, "huang_rhys_factor": 16.7, "classical_barrier_to_nonradiative_capture_eV": 0.74, "emission_peak_if_radiative_eV": 1.99, "emission_width_at_300_K_eV": 0.81}}}}, "agreement": "The functionals r²SCAN, HSE06 and DD-RSH-CAM agree that this defect can turn positive (a donor level) or negative (an acceptor level), and that it is stable at a charge of +3, +2, +1, 0, −1, −2, −3 and −4. A level counts here however deep it is, and needn't dope the crystal. Further charges may be stable in each. Of the levels that can be compared, (+3/+2) differs most: r²SCAN, HSE06 and DD-RSH-CAM put it 14%, 12% and 26% of the way up their gaps, and differ by 14% of the gap. These results aren't independent: the hybrids start from r²SCAN's structures and spins, or from each other's, and try no other charge, and r²SCAN takes HSE06's band edges. At a charge of +4 their spins differ, with a net moment of 2 μB in r²SCAN, 4 μB in HSE06 and 4 μB in DD-RSH-CAM.", "formation_energy_from_the_elements_in_mid_gap": {"about": "The guest comes from its element at 0 K, and any atom that it replaces returns to its own, so no compound limits their chemical potentials. The Fermi level is in the middle of HSE06's gap, and each method has its own lowest charge there. The elements have r²SCAN's structures and magnetic orders in each method, but for weak moments and moves worth under 0.05 eV, and any change that r²SCAN found in a larger supercell is added in each. Unless it's noted otherwise, the r²SCAN and rev-vdW-DF2 values are VASP's, shifted by our DFT code's difference from it on single points in r²SCAN. The HSE06 value comes from the same code and supercells as its levels, with no dispersion forces. The rev-vdW-DF2 value comes from single points in VASP on r²SCAN's structures and spins, at each charge within 0.5 eV of the lowest in r²SCAN. HSE06's and rev-vdW-DF2's formation energies haven't been checked against measurements. The charge in mid-gap is 0 in r²SCAN, −2 in HSE06, 0 in rev-vdW-DF2. HSE06's value rests on elemental Ta, and a hybrid is poorly suited to a metal with partly filled d bands.", "r²SCAN": {"program": "VASP, shifted towards our DFT code", "charge": 0, "energy_eV": 12.3}, "HSE06": {"program": "our DFT code", "charge": -2, "energy_eV": 12.71, "by_charge_with_fermi_level_at_valence_band_top_eV": {"+3": 10.39, "+2": 11.04, "+1": 11.91, "0": 12.82, "−1": 15.47, "−2": 18.13, "−3": 21.64, "−4": 25.18}}, "rev-vdW-DF2": {"program": "VASP, shifted towards our DFT code", "charge": 0, "energy_eV": 11.62}, "agreement": {"on_the_sign": "they agree", "spread_eV": 1.09, "spread_as_percent_of_the_mean_size": 9}}, "explaining_quantities": {"about": "These are for the first supercell, and the charges that came out stable, except those whose energy is only an estimate. Each functional relaxes from the last one's structure, and stops once it's predicted to gain under 8 meV more (16 in r²SCAN, after its first step), so distances may be a few hundredths of an Å off its own minimum, or still the last one's. One k-point can split bonds that should be equal, by as much as 6% for a soft centre in a narrow gap, and so a splitting of that size doesn't show a real distortion. A guest's move off its site may be false too. Orbitals are Kohn–Sham ones at the supercell's one k-point, which misses the band edges, and count from that functional's own valence-band top with no correction for the cell's charge, so they aren't transition levels. The nearest atoms needn't all be bonded.", "host_band_edges_on_r²SCAN's_structure_with_the_mean_potentials_aligned": {"r²SCAN": {"valence_band_top_eV": 0.0, "conduction_band_bottom_eV": 4.33}, "HSE06": {"valence_band_top_eV": -0.72, "conduction_band_bottom_eV": 4.71}}, "host_static_permittivity_in_r²SCAN_principal_values": [34.2, 39.5, 39.5], "r²SCAN": {"moments_and_shares": "within VASP's atomic spheres", "nearest_atoms_of_the_replaced_atom_Å": {"O": [1.92, 1.92, 1.92, 2.06, 2.07, 2.07]}, "by_charge": {"+4": {"is_settled": false, "nearest_atoms_Å": {"O": [1.93, 1.95, 1.98, 1.98, 2.05, 2.07]}, "guest_off_its_site_Å": 0.14, "largest_move_of_a_host_atom_Å": 1.01, "the_cell's_moment_μB": 2, "moment_on_the_guest_μB": 0.14, "highest_filled_orbital": {"eV": 0.04, "percent_on_the_guest": 3}, "lowest_empty_orbital": {"eV": 0.38, "percent_on_the_guest": 12}}, "+3": {"nearest_atoms_Å": {"O": [1.97, 1.98, 1.98, 2.0, 2.0, 2.0]}, "guest_off_its_site_Å": 0.17, "largest_move_of_a_host_atom_Å": 0.18, "the_cell's_moment_μB": 3, "moment_on_the_guest_μB": 0.13, "highest_filled_orbital": {"eV": -0.01, "percent_on_the_guest": 0}, "lowest_empty_orbital": {"eV": 0.6, "percent_on_the_guest": 5}}, "+2": {"nearest_atoms_Å": {"O": [1.97, 1.97, 1.98, 1.99, 1.99, 2.03]}, "guest_off_its_site_Å": 0.1, "largest_move_of_a_host_atom_Å": 0.18, "the_cell's_moment_μB": 2, "moment_on_the_guest_μB": 0.15, "highest_filled_orbital": {"eV": 0.12, "percent_on_the_guest": 6}, "lowest_empty_orbital": {"eV": 0.33, "percent_on_the_guest": 11}}, "+1": {"nearest_atoms_Å": {"O": [1.98, 1.98, 1.99, 2.0, 2.0, 2.01]}, "guest_off_its_site_Å": 0.11, "largest_move_of_a_host_atom_Å": 0.07, "the_cell's_moment_μB": 1, "moment_on_the_guest_μB": 0.11, "highest_filled_orbital": {"eV": 0.22, "percent_on_the_guest": 10}, "lowest_empty_orbital": {"eV": 0.34, "percent_on_the_guest": 15}}, "0": {"nearest_atoms_Å": {"O": [2.0, 2.0, 2.0, 2.01, 2.01, 2.02]}, "guest_off_its_site_Å": 0.12, "largest_move_of_a_host_atom_Å": 0.05, "the_cell's_moment_μB": 0, "highest_filled_orbital": {"eV": 0.26, "percent_on_the_guest": 16}, "lowest_empty_orbital": {"eV": 2.43, "percent_on_the_guest": 40}}, "-1": {"nearest_atoms_Å": {"O": [2.01, 2.01, 2.03, 2.03, 2.16, 2.21]}, "guest_off_its_site_Å": 0.09, "largest_move_of_a_host_atom_Å": 0.22, "the_cell's_moment_μB": 1, "moment_on_the_guest_μB": 0.4, "highest_filled_orbital": {"eV": 1.53, "percent_on_the_guest": 39}, "lowest_empty_orbital": {"eV": 2.44, "percent_on_the_guest": 43}}, "-2": {"is_settled": false, "nearest_atoms_Å": {"O": [2.0, 2.0, 2.05, 2.05, 2.38, 2.42]}, "guest_off_its_site_Å": 0.06, "largest_move_of_a_host_atom_Å": 0.45, "the_cell's_moment_μB": 0, "highest_filled_orbital": {"eV": 1.67, "percent_on_the_guest": 44}, "lowest_empty_orbital": {"eV": 2.99, "percent_on_the_guest": 45}}, "-3": {"nearest_atoms_Å": {"O": [2.1, 2.11, 2.2, 2.21, 2.32, 2.41]}, "guest_off_its_site_Å": 0.03, "largest_move_of_a_host_atom_Å": 0.42, "the_cell's_moment_μB": 1, "moment_on_the_guest_μB": 0.53, "highest_filled_orbital": {"eV": 2.28, "percent_on_the_guest": 55}, "lowest_empty_orbital": {"eV": 3.23, "percent_on_the_guest": 53}}, "-4": {"nearest_atoms_Å": {"O": [2.01, 2.01, 2.43, 2.66], "Li": [2.69], "Ta": [2.83]}, "guest_off_its_site_Å": 1.0, "largest_move_of_a_host_atom_Å": 0.63, "the_cell's_moment_μB": 0, "highest_filled_orbital": {"eV": 1.95, "percent_on_the_guest": 55}, "lowest_empty_orbital": {"eV": 4.37, "percent_on_the_guest": 0}}}}, "HSE06": {"moments_and_shares": "Hirshfeld's and Voronoi's, in our DFT code", "nearest_atoms_of_the_replaced_atom_Å": {"O": [1.91, 1.91, 1.91, 2.06, 2.06, 2.07]}, "by_charge": {"+4": {"is_settled": false, "nearest_atoms_Å": {"O": [1.94, 1.95, 1.95, 1.98, 1.98, 1.98]}, "guest_off_its_site_Å": 0.2, "largest_move_of_a_host_atom_Å": 0.21, "the_cell's_moment_μB": 4, "moment_on_the_guest_μB": 0.16, "highest_filled_orbital": {"eV": -0.03, "percent_on_the_guest": 0}, "lowest_empty_orbital": {"eV": 1.98, "percent_on_the_guest": 9}}, "+3": {"nearest_atoms_Å": {"O": [1.95, 1.95, 1.95, 1.99, 1.99, 1.99]}, "guest_off_its_site_Å": 0.21, "largest_move_of_a_host_atom_Å": 0.21, "the_cell's_moment_μB": 3, "moment_on_the_guest_μB": 0.15, "highest_filled_orbital": {"eV": -0.02, "percent_on_the_guest": 0}, "lowest_empty_orbital": {"eV": 1.94, "percent_on_the_guest": 9}}, "+2": {"nearest_atoms_Å": {"O": [1.94, 1.96, 1.97, 1.97, 1.98, 2.0]}, "guest_off_its_site_Å": 0.18, "largest_move_of_a_host_atom_Å": 0.24, "the_cell's_moment_μB": 2, "moment_on_the_guest_μB": 0.11, "highest_filled_orbital": {"eV": 0.04, "percent_on_the_guest": 5}, "lowest_empty_orbital": {"eV": 2.06, "percent_on_the_guest": 7}}, "+1": {"nearest_atoms_Å": {"O": [1.94, 1.97, 1.97, 1.97, 1.99, 2.01]}, "guest_off_its_site_Å": 0.14, "largest_move_of_a_host_atom_Å": 0.23, "the_cell's_moment_μB": 1, "moment_on_the_guest_μB": 0.06, "highest_filled_orbital": {"eV": 0.1, "percent_on_the_guest": 8}, "lowest_empty_orbital": {"eV": 2.08, "percent_on_the_guest": 6}}, "0": {"nearest_atoms_Å": {"O": [1.97, 1.97, 1.97, 1.99, 1.99, 1.99]}, "guest_off_its_site_Å": 0.11, "largest_move_of_a_host_atom_Å": 0.05, "the_cell's_moment_μB": 0, "highest_filled_orbital": {"eV": 0.17, "percent_on_the_guest": 12}, "lowest_empty_orbital": {"eV": 3.77, "percent_on_the_guest": 35}}, "-1": {"nearest_atoms_Å": {"O": [1.97, 1.98, 2.01, 2.01, 2.16, 2.19]}, "guest_off_its_site_Å": 0.09, "largest_move_of_a_host_atom_Å": 0.21, "the_cell's_moment_μB": 1, "moment_on_the_guest_μB": 0.42, "highest_filled_orbital": {"eV": 1.58, "percent_on_the_guest": 32}, "lowest_empty_orbital": {"eV": 3.59, "percent_on_the_guest": 38}}, "-2": {"nearest_atoms_Å": {"O": [1.98, 1.98, 2.02, 2.02, 2.39, 2.42]}, "guest_off_its_site_Å": 0.07, "largest_move_of_a_host_atom_Å": 0.45, "the_cell's_moment_μB": 0, "highest_filled_orbital": {"eV": 1.68, "percent_on_the_guest": 35}, "lowest_empty_orbital": {"eV": 4.44, "percent_on_the_guest": 39}}, "-3": {"nearest_atoms_Å": {"O": [2.1, 2.11, 2.2, 2.21, 2.32, 2.42]}, "guest_off_its_site_Å": 0.03, "largest_move_of_a_host_atom_Å": 0.43, "the_cell's_moment_μB": 1, "moment_on_the_guest_μB": 0.56, "highest_filled_orbital": {"eV": 2.27, "percent_on_the_guest": 41}, "lowest_empty_orbital": {"eV": 4.54, "percent_on_the_guest": 48}}, "-4": {"nearest_atoms_Å": {"O": [2.0, 2.0, 2.45, 2.68], "Li": [2.68], "Ta": [2.83]}, "guest_off_its_site_Å": 1.0, "largest_move_of_a_host_atom_Å": 0.63, "the_cell's_moment_μB": 0, "highest_filled_orbital": {"eV": 2.08, "percent_on_the_guest": 48}, "lowest_empty_orbital": {"eV": 5.53, "percent_on_the_guest": 0}}}}, "DD-RSH-CAM": {"moments_and_shares": "Hirshfeld's and Voronoi's, in our DFT code", "nearest_atoms_of_the_replaced_atom_Å": {"O": [1.9, 1.9, 1.91, 2.06, 2.06, 2.06]}, "by_charge": {"+4": {"is_settled": false, "nearest_atoms_Å": {"O": [1.93, 1.93, 1.93, 1.98, 1.99, 1.99]}, "guest_off_its_site_Å": 0.24, "largest_move_of_a_host_atom_Å": 0.22, "the_cell's_moment_μB": 4, "moment_on_the_guest_μB": 0.12, "highest_filled_orbital": {"eV": 0.0, "percent_on_the_guest": 0}, "lowest_empty_orbital": {"eV": 3.83, "percent_on_the_guest": 7}}, "+3": {"nearest_atoms_Å": {"O": [1.93, 1.93, 1.93, 1.99, 1.99, 1.99]}, "guest_off_its_site_Å": 0.24, "largest_move_of_a_host_atom_Å": 0.22, "the_cell's_moment_μB": 3, "moment_on_the_guest_μB": 0.13, "highest_filled_orbital": {"eV": -0.01, "percent_on_the_guest": 0}, "lowest_empty_orbital": {"eV": 3.85, "percent_on_the_guest": 7}}, "+2": {"nearest_atoms_Å": {"O": [1.93, 1.94, 1.96, 1.98, 1.98, 1.99]}, "guest_off_its_site_Å": 0.2, "largest_move_of_a_host_atom_Å": 0.26, "the_cell's_moment_μB": 2, "moment_on_the_guest_μB": 0.08, "highest_filled_orbital": {"eV": 0.03, "percent_on_the_guest": 4}, "lowest_empty_orbital": {"eV": 3.99, "percent_on_the_guest": 5}}, "+1": {"nearest_atoms_Å": {"O": [1.92, 1.96, 1.96, 1.97, 1.98, 2.0]}, "guest_off_its_site_Å": 0.16, "largest_move_of_a_host_atom_Å": 0.24, "the_cell's_moment_μB": 1, "moment_on_the_guest_μB": 0.04, "highest_filled_orbital": {"eV": 0.06, "percent_on_the_guest": 7}, "lowest_empty_orbital": {"eV": 4.12, "percent_on_the_guest": 4}}, "0": {"nearest_atoms_Å": {"O": [1.96, 1.96, 1.96, 1.99, 1.99, 1.99]}, "guest_off_its_site_Å": 0.1, "largest_move_of_a_host_atom_Å": 0.04, "the_cell's_moment_μB": 0, "highest_filled_orbital": {"eV": 0.07, "percent_on_the_guest": 8}, "lowest_empty_orbital": {"eV": 4.89, "percent_on_the_guest": 35}}, "-1": {"nearest_atoms_Å": {"O": [1.97, 1.97, 2.0, 2.0, 2.15, 2.2]}, "guest_off_its_site_Å": 0.09, "largest_move_of_a_host_atom_Å": 0.22, "the_cell's_moment_μB": 1, "moment_on_the_guest_μB": 0.43, "highest_filled_orbital": {"eV": 1.43, "percent_on_the_guest": 30}, "lowest_empty_orbital": {"eV": 4.78, "percent_on_the_guest": 38}}, "-2": {"nearest_atoms_Å": {"O": [1.97, 1.97, 2.02, 2.02, 2.39, 2.42]}, "guest_off_its_site_Å": 0.07, "largest_move_of_a_host_atom_Å": 0.46, "the_cell's_moment_μB": 0, "highest_filled_orbital": {"eV": 1.63, "percent_on_the_guest": 33}, "lowest_empty_orbital": {"eV": 5.66, "percent_on_the_guest": 39}}, "-3": {"nearest_atoms_Å": {"O": [2.11, 2.11, 2.2, 2.21, 2.33, 2.42]}, "guest_off_its_site_Å": 0.02, "largest_move_of_a_host_atom_Å": 0.44, "the_cell's_moment_μB": 1, "moment_on_the_guest_μB": 0.6, "highest_filled_orbital": {"eV": 2.16, "percent_on_the_guest": 43}, "lowest_empty_orbital": {"eV": 5.84, "percent_on_the_guest": 48}}, "-4": {"nearest_atoms_Å": {"O": [2.01, 2.02, 2.45, 2.68], "Li": [2.7, 2.83]}, "guest_off_its_site_Å": 0.96, "largest_move_of_a_host_atom_Å": 0.66, "the_cell's_moment_μB": 0, "highest_filled_orbital": {"eV": 2.21, "percent_on_the_guest": 49}, "lowest_empty_orbital": {"eV": 6.65, "percent_on_the_guest": 0}}}}}, "structure": {"host": {"relaxed_in": "r²SCAN", "relaxed_by": "our DFT code", "cell": {"a": 5.137, "c": 13.801}, "sites": [["Li", "6a", 0, 0, 0], ["Ta", "6a", 0, 0, 0.2171], ["O", "18b", 0.0471, 0.3436, 0.286]], "starting_structure": "a measured one from the Crystallography Open Database"}, "defect_in_r²SCAN": {"supercell_vectors_Å": [[5.137, -8.898, 0.0], [-5.137, -8.898, 0.0], [-5.137, -2.966, -9.201]], "the_16_nearest_atoms_from_the_guest_by_charge_Å": {"+4, not settled": [["O", 1.67, -0.12, 0.96], ["O", -0.82, 1.4, 1.08], ["O", 0.83, 1.32, -1.22], ["O", -0.86, -1.42, 1.08], ["O", -1.43, -0.37, -1.42], ["O", -0.19, -1.03, -1.78], ["Li", -0.09, 2.99, -0.77], ["Li", -2.78, -1.73, -0.69], ["Li", 2.81, -1.68, -0.67], ["Li", 2.59, 1.52, 1.55], ["Li", -2.72, 1.36, 1.62], ["Li", -0.01, -3.15, 1.57], ["O", 1.48, 3.09, 0.96], ["O", 1.86, -2.94, 0.83], ["O", 0.92, 1.51, 3.16], ["O", -3.51, -0.35, 0.93]], "+3": [["O", 0.76, -1.37, -1.19], ["O", -1.58, 0.04, -1.19], ["O", 0.82, 1.35, -1.2], ["O", -0.84, -1.39, 1.16], ["O", -0.79, 1.44, 1.14], ["O", 1.63, -0.03, 1.15], ["Li", 0.01, 0.01, -2.97], ["Li", 2.65, -1.55, -0.57], ["Li", -2.69, -1.51, -0.58], ["Li", 0.03, 3.08, -0.57], ["Li", 0.08, -3.05, 1.79], ["Li", -2.68, 1.47, 1.79], ["Li", 2.62, 1.6, 1.79], ["O", -1.6, -3.11, -1.11], ["O", 1.97, -2.89, 1.12], ["Ta", -0.01, -2.97, -2.15]], "+2": [["O", -0.75, 1.45, 1.09], ["O", -0.87, -1.37, 1.12], ["O", 1.67, -0.13, 1.06], ["O", 0.84, 1.33, -1.22], ["O", 0.71, -1.39, -1.23], ["O", -1.6, 0.1, -1.24], ["Li", -0.03, 0.01, -2.98], ["Li", 2.6, -1.5, -0.6], ["Li", 0.0, 3.04, -0.61], ["Li", -2.66, -1.49, -0.63], ["Li", 2.56, 1.54, 1.7], ["Li", -2.65, 1.47, 1.72], ["Li", 0.04, -3.05, 1.71], ["O", 1.94, -2.91, 1.05], ["O", -3.49, -0.23, 1.06], ["O", 1.52, 3.16, 1.06]], "+1": [["O", -0.96, -1.35, 1.1], ["O", 1.64, -0.13, 1.1], ["O", -0.71, 1.51, 1.08], ["O", 0.7, -1.41, -1.22], ["O", -1.58, 0.12, -1.22], ["O", 0.89, 1.33, -1.22], ["Li", 0.01, 0.01, -2.9], ["Li", -2.58, -1.49, -0.56], ["Li", 2.59, -1.48, -0.57], ["Li", -0.01, 3.0, -0.57], ["Li", 0.02, -2.97, 1.7], ["Li", -2.6, 1.48, 1.71], ["Li", 2.58, 1.53, 1.7], ["O", 1.93, -2.9, 1.07], ["O", 1.55, 3.14, 1.07], ["O", -3.49, -0.2, 1.08]], "0": [["O", -0.99, -1.35, 1.09], ["O", 1.67, -0.16, 1.09], ["O", -0.69, 1.54, 1.08], ["O", 0.69, -1.43, -1.23], ["O", -1.59, 0.13, -1.22], ["O", 0.9, 1.32, -1.23], ["Li", 0.01, 0.0, -2.86], ["Li", -2.55, -1.48, -0.54], ["Li", 2.57, -1.46, -0.56], ["Li", -0.02, 2.97, -0.55], ["Li", 0.01, -2.95, 1.71], ["Li", -2.57, 1.48, 1.7], ["Li", 2.56, 1.51, 1.7], ["O", 1.92, -2.91, 1.08], ["O", 1.57, 3.13, 1.08], ["O", -3.5, -0.19, 1.09]], "-1": [["O", -1.0, -1.37, 1.07], ["O", 1.69, -0.18, 1.07], ["O", -1.59, 0.13, -1.26], ["O", 0.93, 1.32, -1.24], ["O", -0.77, 1.71, 1.09], ["O", 0.79, -1.52, -1.4], ["Li", 0.02, -0.05, -2.83], ["Li", -0.03, 2.92, -0.52], ["Li", -2.52, -1.5, -0.57], ["Li", 2.56, -1.45, -0.59], ["Li", 0.01, -2.96, 1.66], ["Li", 2.54, 1.49, 1.67], ["Li", -2.59, 1.49, 1.68], ["O", 1.91, -2.91, 1.04], ["O", -3.49, -0.19, 1.06], ["O", 1.57, 3.14, 1.06]], "-2, not settled": [["O", -1.01, -1.37, 1.06], ["O", 1.7, -0.17, 1.05], ["O", -1.59, 0.15, -1.27], ["O", 0.94, 1.31, -1.25], ["O", -0.89, 1.93, 1.08], ["O", 0.91, -1.57, -1.6], ["Li", 0.05, -0.07, -2.8], ["Li", -2.49, -1.48, -0.59], ["Li", -0.02, 2.9, -0.53], ["Li", 2.53, -1.41, -0.62], ["Li", 0.01, -2.93, 1.62], ["Li", 2.51, 1.52, 1.64], ["Li", -2.62, 1.54, 1.66], ["O", 1.89, -2.88, 0.99], ["O", -3.5, -0.16, 1.03], ["O", 1.56, 3.18, 1.02]], "-3": [["O", 1.85, -0.17, 0.99], ["O", -1.08, -1.51, 0.99], ["O", -1.67, 0.12, -1.44], ["O", 0.94, 1.4, -1.43], ["O", -0.89, 1.89, 1.0], ["O", 0.88, -1.55, -1.62], ["Li", 0.04, -0.02, -2.78], ["Li", -2.44, -1.46, -0.65], ["Li", 2.5, -1.38, -0.65], ["Li", -0.04, 2.87, -0.62], ["Li", 0.02, -2.96, 1.56], ["Li", 2.54, 1.52, 1.57], ["Li", -2.62, 1.51, 1.58], ["O", 1.9, -2.89, 0.92], ["O", -3.48, -0.17, 0.95], ["O", 1.56, 3.14, 0.93]], "-4": [["O", -0.63, -1.9, 0.06], ["O", -0.28, 1.99, 0.01], ["O", 2.43, -0.15, 0.14], ["O", -1.24, 0.14, -2.35], ["Li", -2.07, 1.58, 0.69], ["Ta", -1.99, -1.46, 1.38], ["Li", -1.89, -1.45, -1.56], ["O", -1.45, 0.03, 2.51], ["O", 1.2, -1.47, -2.28], ["O", -2.99, -0.19, 0.11], ["O", 1.45, 1.43, -2.31], ["Li", 0.5, 0.03, 3.06], ["Li", 0.6, -3.08, 0.76], ["O", 1.41, -1.64, 2.41], ["Li", 0.46, 2.83, -1.55], ["O", 1.51, 1.66, 2.39]]}}}, "notes": {"on all the methods": ["Charges from +4 to −4 were calculated, in a supercell of 80 atoms whose images lie 10.3 Å apart. There, at one mean-value k-point, away from Γ, VASP relaxed 114 defect structures with PBEsol, and then, with r²SCAN, the best at each charge that the defect held. A relaxation stops, often at its first step in the second functional, once it is predicted to gain under 4 meV more in the first or 8 meV in the second (16 after its first step), and that gain is counted. One that runs out of steps may have up to 50 meV left. The size correction (after Kumagai and Oba) uses a static permittivity of 34 to 39 by axis. Of the structures in PBEsol, 52 began from random distortions, at charges of +4, +3, +2, +1, 0, −1, −2, −3 and −4, and twelve of these came to no usable end. Where PBEsol left other forms near the best there, the lowest few were relaxed in r²SCAN too. Last, four in PBEsol began from the best structure of a nearby charge. That stage found no clearly lower state that is counted.", "Only the nearest neighbours are listed, so longer bonds may be left out.", "Every value leaves out spin–orbit coupling, which in r²SCAN narrows the host's gap by 0.12 eV (3%). It is strong in the 5d shell of Au, so any level or spin that involves that shell is less sure.", "The host was relaxed with its symmetry kept. On a coarser k-mesh that both codes took, VASP's gap with the supercell's PAW files differs from our DFT code's in HSE06 by −0.098 eV (−1.8%), and in DD-RSH-CAM by −0.198 eV (−3.0%). The conduction-band bottom is set by our DFT code's gap, so depths below it from VASP's cells would change by as much against VASP's own.", "DD-RSH-CAM's share of exact exchange comes from the electronic permittivity in r²SCAN, and wasn't made self-consistent. Fitted to the screening in the random-phase approximation on r²SCAN's bands, its inverse range is 1.42 Å⁻¹.", "The search can still miss a lower structure. In 91 settled defects of a random sample, twelve further random starting structures at each charge that they held lowered the least energy at some Fermi level by over 0.1 eV in 11, in r²SCAN's first supercell. The median of those falls was 0.4 eV (17% of the gap), and the largest 1.9 eV. Counting unstable charges too, 27 of 424 states fell by over 0.1 eV. This record's values include no such further random structures.", "To scale any error here, 0.1 eV is 1.8% of this crystal's gap in HSE06. The tests and other runs of ours that the methods' notes cite mostly used earlier builds of the programs."], "on r²SCAN": ["Aligned by the mean electrostatic potential, HSE06's valence-band top lies 0.72 eV below r²SCAN's, and its conduction-band bottom 0.38 eV above r²SCAN's, whose gap is 4.33 eV with the supercell's settings. Unless it is said below, a deep level stays put while those edges move, so its depth changes by that edge's shift.", "With r²SCAN, VASP also relaxed the states that are stable or nearly so in a larger supercell, of 190 atoms whose images lie 13.7 Å apart, and corrected them likewise. That changed their energies by +0.01 eV at +4, +0.04 eV at +3, −0.02 eV at +2, +0.01 eV at +1, +0.01 eV at 0, +0.01 eV at −1, −0.02 eV at −2, −0.08 eV at −3 and −0.18 eV at −4. The results include those changes, while the structures and the relaxation that follows a capture are the first cell's. Any other charge takes the change of the nearest one that was repeated. Counting from the valence-band top, the first cell alone gave (+3/+2) at 0.83 eV; (+2/+1) at 0.88 eV; (+1/0) at 0.97 eV; (0/−1) at 2.73 eV; (−1/−2) at 2.89 eV; (−2/−3) at 3.60 eV; (−3/−4) at 3.72 eV. Not all of that is settled. A still larger cell might move (−3/−4) by up to as much again, either way.", "At a charge of −2, it has 6 O at 2.00 to 2.42 Å, where Ta had 6 O at 1.91 to 2.07 Å. At a charge of −3, with one unpaired electron and 53% of the atoms' spin on one Au, it has 6 O at 2.10 to 2.41 Å, where Ta had 6 O at 1.91 to 2.07 Å. At a charge of −1, with one unpaired electron and 62% of the atoms' spin on one Au and one O, it has 6 O at 2.01 to 2.21 Å, where Ta had 6 O at 1.91 to 2.07 Å. At a charge of 0, it has 6 O at 2.01 Å, where Ta had 6 O at 1.91 to 2.07 Å. At a charge of −4, it has 3 O at 2.01 to 2.43 Å, where Ta had 6 O at 1.91 to 2.07 Å (of which 3 O are now 2.66 to 3.08 Å away), and lies 1.0 Å off the site.", "At a charge of −1 the defect can capture a hole from the valence-band top, which frees 2.73 eV. The atoms then move, by 1.7 amu^½ Å in mass-weighted distance, and give 1.07 eV to phonons, so the emission peaks at 1.66 eV. Of that relaxation, 0.35 eV is the correction for the cell's size, mostly for the ions' polarisation beyond it. The motion and its forces are only those within the cell. By the forces that set off that motion, the phonons' mean energy is 70 meV, and so the Huang–Rhys factor is 15. That makes the band 0.65 eV wide at half its height in the cold, and 0.69 eV at 300 K. The two states' parabolas cross 0.64 eV up, which is the classical barrier to capture without light. Any error in HSE06's gap passes into these energies. Stiff modes rule the phonons' mean energy, so the Huang–Rhys factor is a lower bound. This isn't the light of a transition within Au's own d or f shells, which wasn't calculated. The hole is taken from its band's edge, though by this method it first traps itself in this crystal, by 0.79 eV, which would lower the zero-phonon line by as much. In our tests of an earlier version of this method in GaN, emission peaks were 0.15 to 0.9 eV too low, or 4 to 26% of its gap.", "Where Au has a partly filled d or f shell, its levels are less sure, since r²SCAN misplaces such a shell. The spin isn't settled, since in the first supercell, with two unpaired electrons the charge of −2 lies only about 0.06 eV higher than with none. At a charge of +4 a state with four unpaired electrons lay lowest in PBEsol, but had some of its charge in a band. So the one that was kept, with two unpaired electrons, may be an excited state, and that charge more stable than it seems.", "At a charge of +4, some of the holes are in a bond between the host's own O atoms. In r²SCAN the lowest such bond that we found in the perfect crystal, calculated likewise, has its own level (+2/0) 0.78 eV above the valence-band top. The defect's state in r²SCAN lies 0.77 eV higher than it would with such holes in such bonds far away, so they are taken as the host's, and that method counts no charge from +4 up. Whether a charge more positive than +3 is stable isn't known, since that turns on an energy that this method can't give.", "These numbers aren't settled, and are only for information. With the Fermi level at the valence-band top, the formation energy came out at 1.13 eV at a charge of +4. Counted from the valence-band top, the runs put the level (+4/+3) at 0.02 eV.", "O₂ is taken as no richer than at 1000 K and 1 bar, and all else is at 0 K. With the Fermi level less than 1.30 eV below the conduction-band bottom its energy is below zero, so it would form until it had pushed the Fermi level back.", "By this method, the last hole at a charge of +3 and +2 is bound hardly more deeply, if at all, than one that traps itself in the perfect crystal, which gains 0.79 eV with its self-interaction avoided. So it may belong or pass to the host, and those charges may not be stable. The charges +2, +1, −1 and −3 are stable by 0.08 eV at most, which is within this method's error, so they may not all be stable. Its structure at a charge of +3, +2 and +1 isn't described here, and may differ by bonds that are broken or made. In such a compound of Ta, HSE06's gap may be too wide as well as too narrow, and the levels' depths err with it. The edges' error also passes into the formation energies of charged states, and of those with a shallow or localised carrier.", "The chemical potentials rest on energies at 0 K in r²SCAN, by our DFT code, of the elements, the host and any competing phases, each relaxed within its symmetry and searched for lower magnetic states in small cells. Those phases were picked from lists of known and predicted crystals by earlier calculations and learned potentials' estimates, so one may have been missed. Unmeasured cells that seem to be only the host with a little of the guest weren't counted."], "on HSE06": ["Our DFT code then relaxed the perfect cell and eleven of the defect's structures in HSE06, on the same lattice. The perfect cell's atoms moved by up to 0.02 Å, which gained 0.08 eV, and the defect's structures were given the same moves beforehand. The valence-band top and the gap of 5.43 eV are HSE06's by our DFT code for the crystal's own cell, whose atoms were relaxed likewise, but on a k-mesh and with its symmetry kept. That narrowed the gap by 0.01 eV.", "A charge of +4 isn't counted, since in r²SCAN the last carrier at +4 lies on the host, and is repelled by the defect.", "At each structure's end our DFT code searched for a lower electronic state, with the net spin free. The atoms were held in that search, so it can miss a state that is lower only once they have moved. For the states that count it found none more than 0.03 eV lower.", "With r²SCAN, VASP also relaxed the states that are stable or nearly so in a larger supercell, of 190 atoms whose images lie 13.7 Å apart, and corrected them likewise. That changed their energies by +0.01 eV at +4, +0.04 eV at +3, −0.02 eV at +2, +0.01 eV at +1, +0.01 eV at 0, +0.01 eV at −1, −0.02 eV at −2, −0.08 eV at −3 and −0.18 eV at −4. HSE06 wasn't run in that cell, and its energies at those charges are given the same changes. A still larger cell might move a level by up to as much again, either way. Any other charge takes the change of the nearest one that was repeated.", "As the Fermi level rises through the gap, the defect's charge seems to go from +4 to +3, then +2, then +1, then 0, then −1, then −2, then −3, then −4. (+4/+3) isn't settled, and came out 0.50 eV above the valence-band top and 4.93 eV below the conduction-band bottom. (+3/+2) lies 0.65 eV above the valence-band top and 4.78 eV below the conduction-band bottom. (+2/+1) lies 0.87 eV above the valence-band top and 4.56 eV below the conduction-band bottom. (+1/0) lies 0.91 eV above the valence-band top and 4.52 eV below the conduction-band bottom. (0/−1) lies 2.65 eV above the valence-band top and 2.78 eV below the conduction-band bottom. (−1/−2) lies 2.66 eV above the valence-band top and 2.76 eV below the conduction-band bottom. (−2/−3) lies 3.50 eV above the valence-band top and 1.92 eV below the conduction-band bottom. (−3/−4) lies 3.55 eV above the valence-band top and 1.88 eV below the conduction-band bottom.", "Counting from the valence-band top, the study from r²SCAN's energies, in HSE06's gap of 5.44 eV on r²SCAN's structure, has (+4/+3) at 0.02 eV; (+3/+2) at 0.76 eV; (+2/+1) at 0.91 eV; (+1/0) at 0.97 eV; (0/−1) at 2.73 eV; (−1/−2) at 2.87 eV; (−2/−3) at 3.54 eV; (−3/−4) at 3.61 eV. Not all of that study's levels are settled.", "At a charge of −2, it has 5 O at 1.98 to 2.39 Å, where Ta had 6 O at 1.90 to 2.07 Å (of which 1 O is now 2.42 Å away). At a charge of −1, with one unpaired electron and 63% of the atoms' spin on one Au and one O, it has 6 O at 1.97 to 2.19 Å, where Ta had 6 O at 1.90 to 2.07 Å. At a charge of −3, with one unpaired electron and 55% of the atoms' spin on one Au, it has 6 O at 2.10 to 2.42 Å, where Ta had 6 O at 1.90 to 2.07 Å. At a charge of 0, it has 6 O at 1.98 Å, where Ta had 6 O at 1.90 to 2.07 Å. At a charge of −4, it has 2 O at 2.00 Å, where Ta had 6 O at 1.90 to 2.07 Å (of which 4 O are now 2.45 to 3.10 Å away), and lies 1.0 Å off the site.", "The defect's own relaxation in HSE06 gained 1.29 eV at +4, 0.13 eV at +3, 0.29 eV at +2, 0.44 eV at +1, 0.03 eV at 0, 0.02 eV at −1, 0.03 eV at −2, 0.02 eV at −3 and 0.03 eV at −4.", "At a charge of −1 the defect can capture an electron from the conduction-band bottom, which frees 2.76 eV. The atoms then move, by 2.1 amu^½ Å in mass-weighted distance, and give 1.24 eV to phonons, so the emission peaks at 1.52 eV. Of that relaxation, 0.36 eV is the correction for the cell's size, mostly for the ions' polarisation beyond it. The motion and its forces are only those within the cell. By the forces that set off that motion, the phonons' mean energy is 79 meV, and so the Huang–Rhys factor is 16. That makes the band 0.74 eV wide at half its height in the cold, and 0.77 eV at 300 K. The two states' parabolas cross 0.47 eV up, which is the classical barrier to capture without light. Any error in HSE06's gap passes into these energies. Stiff modes rule the phonons' mean energy, so the Huang–Rhys factor is a lower bound. This isn't the light of a transition within Au's own d or f shells, which wasn't calculated. This hybrid's light, as it's calculated here, wasn't checked against measurement.", "Where Au has a partly filled d or f shell, its levels are less sure, since its starting structures and spins come from semilocal functionals, and a hybrid too can misplace such a shell.", "The charges +2, +1, −1 and −3 are stable by 0.11 eV at most, which is within this method's error, so they may not all be stable. In the study in r²SCAN, the last hole at a charge of +3 and +2 is bound hardly more deeply, if at all, than one that traps itself in the perfect crystal, which gains 0.79 eV with its self-interaction avoided. So it may belong or pass to the host, and those charges may not be stable. In such a compound of Ta, HSE06's gap may be too wide as well as too narrow, and the levels' depths err with it.", "The search can miss holes that are trapped on separate anions, and the hybrid was given a further start for them only where its notes say so, on one choice of atoms. So a state with several holes may lie lower than any here, by some tenths of an eV or more, which would move or add levels on the valence band's side."], "on DD-RSH-CAM": ["Our DFT code then relaxed the perfect cell and eleven of the defect's structures in DD-RSH-CAM, on the same lattice. The perfect cell's atoms moved by up to 0.04 Å, which gained 0.30 eV, and the defect's structures were given the same moves beforehand. The valence-band top and the gap of 6.54 eV are DD-RSH-CAM's by our DFT code for the crystal's own cell, whose atoms were relaxed likewise, but on a k-mesh and with its symmetry kept. That narrowed the gap by 0.01 eV. DD-RSH-CAM's share of exact exchange falls from 100% at short range to 22% at long range, which is the inverse of the crystal's electronic permittivity, and is half way between at 0.3 Å. Where a band edge is made of d levels whose shell isn't full, DD-RSH-CAM's gap can be far too wide: by 1 to 3 eV in the monoxides from MnO to NiO (Liu et al., 2020, J. Phys.: Condens. Matter 32, 015502). In our tests it is 0.7 eV too wide in TiO₂, whose shell is empty, and in LiCoO₂, whose cobalt has no moment, it is 6.5 eV where HSE06 gives 4.2.", "A charge of +4 isn't counted, since in r²SCAN the last carrier at +4 lies on the host, and is repelled by the defect.", "At each structure's end our DFT code searched for a lower electronic state, with the net spin free. The atoms were held in that search, so it can miss a state that is lower only once they have moved. For the states that count it found none more than 0.03 eV lower.", "With r²SCAN, VASP also relaxed the states that are stable or nearly so in a larger supercell, of 190 atoms whose images lie 13.7 Å apart, and corrected them likewise. That changed their energies by +0.01 eV at +4, +0.04 eV at +3, −0.02 eV at +2, +0.01 eV at +1, +0.01 eV at 0, +0.01 eV at −1, −0.02 eV at −2, −0.08 eV at −3 and −0.18 eV at −4. DD-RSH-CAM wasn't run in that cell, and its energies at those charges are given the same changes. A still larger cell might move a level by up to as much again, either way. Any other charge takes the change of the nearest one that was repeated.", "As the Fermi level rises through the gap, the defect's charge seems to go from +4 to +3, then +2, then +1, then 0, then −1, then −2, then −3, then −4. (+4/+3) isn't settled, and came out 1.50 eV above the valence-band top and 5.04 eV below the conduction-band bottom. (+3/+2) lies 1.70 eV above the valence-band top and 4.84 eV below the conduction-band bottom. (+2/+1) lies 1.89 eV above the valence-band top and 4.65 eV below the conduction-band bottom. (+1/0) lies 1.94 eV above the valence-band top and 4.60 eV below the conduction-band bottom. (0/−1) lies 3.19 eV above the valence-band top and 3.35 eV below the conduction-band bottom. (−1/−2) lies 3.20 eV above the valence-band top and 3.34 eV below the conduction-band bottom. (−2/−3) lies 3.98 eV above the valence-band top and 2.56 eV below the conduction-band bottom. (−3/−4) lies 4.22 eV above the valence-band top and 2.33 eV below the conduction-band bottom.", "Counting from the valence-band top, the study from r²SCAN's energies, in HSE06's gap of 5.4 eV, has (+4/+3) at 0.02 eV; (+3/+2) at 0.76 eV; (+2/+1) at 0.91 eV; (+1/0) at 0.97 eV; (0/−1) at 2.73 eV; (−1/−2) at 2.87 eV; (−2/−3) at 3.54 eV; (−3/−4) at 3.61 eV. That puts (+4/+3) 5.42 eV, (+3/+2) 4.68 eV, (+2/+1) 4.52 eV, (+1/0) 4.47 eV, (0/−1) 2.71 eV, (−1/−2) 2.57 eV, (−2/−3) 1.90 eV and (−3/−4) 1.83 eV below HSE06's conduction-band bottom. Not all of that study's levels are settled.", "At a charge of −2, it has 5 O at 1.97 to 2.39 Å, where Ta had 6 O at 1.90 to 2.07 Å (of which 1 O is now 2.42 Å away). At a charge of −1, with one unpaired electron and 66% of the atoms' spin on one Au and one O, it has 6 O at 1.97 to 2.20 Å, where Ta had 6 O at 1.90 to 2.07 Å. At a charge of −3, with one unpaired electron and 57% of the atoms' spin on one Au, it has 6 O at 2.11 to 2.42 Å, where Ta had 6 O at 1.90 to 2.07 Å. At a charge of 0, it has 6 O at 1.96 to 1.99 Å, where Ta had 6 O at 1.90 to 2.07 Å. At a charge of −4, it has 3 O at 2.01 to 2.45 Å, where Ta had 6 O at 1.90 to 2.07 Å (of which 3 O are now 2.68 to 3.07 Å away), and lies 1.0 Å off the site.", "The defect's own relaxation in DD-RSH-CAM gained 2.16 eV at +4, 0.25 eV at +3, 0.46 eV at +2, 0.61 eV at +1, 0.05 eV at 0, 0.03 eV at −1, 0.04 eV at −2, 0.05 eV at −3 and 0.14 eV at −4.", "At a charge of −1 the defect can capture an electron from the conduction-band bottom, which frees 3.34 eV. The atoms then move, by 2.1 amu^½ Å in mass-weighted distance, and give 1.35 eV to phonons, so the emission peaks at 1.99 eV. Of that relaxation, 0.40 eV is the correction for the cell's size, mostly for the ions' polarisation beyond it. The motion and its forces are only those within the cell. By the forces that set off that motion, the phonons' mean energy is 81 meV, and so the Huang–Rhys factor is 17. That makes the band 0.78 eV wide at half its height in the cold, and 0.81 eV at 300 K. The two states' parabolas cross 0.74 eV up, which is the classical barrier to capture without light. Any error in DD-RSH-CAM's gap passes into these energies. Stiff modes rule the phonons' mean energy, so the Huang–Rhys factor is a lower bound. This isn't the light of a transition within Au's own d or f shells, which wasn't calculated. This hybrid's light, as it's calculated here, wasn't checked against measurement.", "Where Au has a partly filled d or f shell, its levels are less sure, since its starting structures and spins come from semilocal functionals, and a hybrid too can misplace such a shell.", "The charges +2, +1, −1 and −3 are stable by 0.12 eV at most, which is within this method's error, so they may not all be stable. In the study in r²SCAN, the last hole at a charge of +3 and +2 is bound hardly more deeply, if at all, than one that traps itself in the perfect crystal, which gains 0.79 eV with its self-interaction avoided. So it may belong or pass to the host, and those charges may not be stable.", "The search can miss holes that are trapped on separate anions, and the hybrid was given a further start for them only where its notes say so, on one choice of atoms. So a state with several holes may lie lower than any here, by some tenths of an eV or more, which would move or add levels on the valence band's side.", "No charge more positive than +4 was calculated, though it may reach one, so a level may be missing, and the formation energy too high."]}, "run_times": ["HSE06 single point, with a search for lower states, in our DFT code, 2 runs (80 atoms): 229 to 482 s each on 8 vCPUs (AMD EPYC).", "HSE06 relaxation, with a search for lower states, in our DFT code, 13 runs (80 atoms): 239 to 6,162 s each on 8 vCPUs (AMD EPYC, Intel Xeon).", "HSE06 band edges of the host in our DFT code (10 atoms): 16 s on 16 vCPUs (AMD EPYC).", "HSE06 relaxation of the host's own cell in our DFT code (10 atoms): 72 s on 8 vCPUs (Intel Xeon).", "HSE06 band edges of the host in our DFT code (10 atoms): 183 s on 8 vCPUs (Intel Xeon).", "DD-RSH-CAM single point, with a search for lower states, in our DFT code, 2 runs (80 atoms): 613 to 739 s each on 8 vCPUs (AMD EPYC, Intel Xeon).", "DD-RSH-CAM relaxation, with a search for lower states, in our DFT code, 13 runs (80 atoms): 610 to 4,677 s each on 8 vCPUs (AMD EPYC, Intel Xeon).", "DD-RSH-CAM band edges of the host in our DFT code (10 atoms): 32 s on 16 vCPUs (AMD EPYC).", "DD-RSH-CAM relaxation of the host's own cell in our DFT code (10 atoms): 115 s on 8 vCPUs (AMD EPYC).", "DD-RSH-CAM band edges of the host in our DFT code (10 atoms): 120 s on 8 vCPUs (AMD EPYC).", "HSE06 single point of a reference in our DFT code, 2 runs (1 atoms): 15 to 27 s each on 8 vCPUs (AMD EPYC).", "r²SCAN single point, with a search for lower states, in our DFT code, 10 runs (80 atoms): 76 to 279 s each on 8 vCPUs (AMD EPYC, Intel Xeon).", "r²SCAN single point of a reference in our DFT code, 2 runs (1 atoms): 4 to 7 s each on 8 vCPUs (AMD EPYC, Intel Xeon).", "G₀W₀ of the host in our DFT code (10 atoms): 7 s on 16 vCPUs (AMD EPYC).", "G₀W₀ of a doped supercell in our DFT code, 3 runs (80 atoms): 59 to 70 s each on 16 vCPUs (AMD EPYC)."]}